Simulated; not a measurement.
{"formula": "BaCr2Nb2O11", "space_group": "C2", "property": "band gap", "method": {"name": "HSE06, without phonons or spin–orbit coupling", "program": "dft", "known_error": "In our tests on 44 magnetic insulators of 3d metals, HSE06 missed the measured gap, mostly an edge of absorption, by 0.7 eV on average, and was usually too wide."}, "notes": ["Whether the gap is direct is judged in the zone of the magnetic cell, which is twice as large as the crystal's primitive cell and folds its bands.", "The remaining notes are on the crystal's structure and ground state.", "r²SCAN+U can choose the wrong magnetic order, or give one to a crystal that really has none.", "With a U, an order of the d orbitals can distort a crystal far more than it really does."], "values": {"band_gap_eV": 2.2, "gap_type": "indirect", "least_direct_gap_eV": 2.24, "sizes_of_the_largest_moments_within_atomic_spheres_μB": {"Cr": 0.74}}, "structure": {"cell": {"a": 9.492, "b": 5.502, "c": 9.954, "beta": 108.29}, "sites": [["Ba", "2a", 0, 0, 0], ["Cr", "4c", 0.105, 0.5207, 0.8062], ["Nb", "4c", 0.1288, 0.015, 0.3947], ["O", "2b", 0, 0.0994, 0.5], ["O", "4c", 0.003, 0.2719, 0.2351], ["O", "4c", 0.0082, 0.7819, 0.7314], ["O", "4c", 0.1642, 0.5748, 0.9755], ["O", "4c", 0.2386, 0.7896, 0.5204], ["O", "4c", 0.242, 0.9886, 0.2499]], "relaxed_in": "r²SCAN+U (U = 1 eV on Cr)", "starting_structure": "a calculated one from the Open Quantum Materials Database"}, "ground_state": {"method": "r²SCAN+U", "program": "dft", "energy_above_hull_meV_per_atom": 96, "band_gap_eV": 0.65, "magnetic_order": "antiferromagnetic"}, "notes_on_the_results": {"notes": ["The remaining notes are on the crystal's structure and ground state.", "The crystal's relaxation began in space group R-3m with 16 atoms in the primitive cell, and didn't keep that symmetry."]}, "run_times": {"this_property": ["HSE06 single point with band energies (32 atoms, 16 k-points, bands at 5 k-points, spin-polarised): 1.8 min on 16 vCPUs (AMD EPYC)."]}}